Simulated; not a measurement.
{"formula": "Co3Ni2Pd2", "space_group": "C2/m", "property": "magnetocrystalline anisotropy and orbital moments", "method": {"name": "r²SCAN with spin–orbit coupling, in the projected form, by second variation, summed by tetrahedra, without the spins' canting", "program": "dft", "known_error": "On 20 ferromagnetic metals in our tests, given their measured structures and orders, it had the measured easy direction for 16 and the anisotropy constant within a factor of two for 10, but another order can reverse its sign. r²SCAN has no unique form for spins that can tilt. On 60 random magnets with small cells, in the DFT code but with smearing, older PAW data and coarser k-meshes, the spin–orbit part in its multicollinear form, which we trust less, differed from the projected form's by a median of 21%, and had the other sign for 6."}, "notes": ["The anisotropy field is 2K/M, the magnetic hardness is √(K/μ₀M²), and the bound on the energy product is for a coercivity as large as that field.", "The anisotropy is for 0 K, and includes the dipolar energy. We haven't tested the orbital moments against measurements.", "An element's sites are numbered as they come in the structure.", "The remaining notes are on the crystal's structure and ground state.", "r²SCAN puts the magnetic metals Cr, Fe and Co too low in energy beside many of their compounds, so one that has been made can seem unstable, most of all where that element is among its competing phases.", "r²SCAN can give a metal moments that are too large, or that the real one lacks, and can choose the wrong order."], "caution": "The crystal's structure or ground state is in some doubt; see the notes after the results.", "structure": {"cell": {"a": 9.189, "b": 2.86, "c": 6.542, "beta": 97.08}, "sites": [["Co", "2a", 0, 0, 0], ["Co", "4i", 0.2913, 0, 0.8757], ["Ni", "4i", 0.4098, 0, 0.2568], ["Pd", "4i", 0.1297, 0, 0.4156]], "relaxed_in": "r²SCAN", "starting_structure": "a calculated one from the Alexandria database"}, "values": {"anisotropy_constant_MJ_per_m3": 0.38, "anisotropy_energy_meV_per_magnetic_atom": 0.04, "easy_axis": "[0.05 0 1]", "hard_axis": "b", "direction_is_clear_of_the_k_point_error": true, "anisotropy_field_T": 0.86, "magnetic_hardness_parameter": 0.62, "bound_on_the_energy_product_kJ_per_m3": 241, "spin_magnetisation_T": 1.1, "orbital_moments_μB": {"spins along [0.05 0 1]": {"Co1": 0.077, "Co2": 0.072, "Ni": 0.066, "Pd": 0.024}, "spins along [1 0 0.08]": {"Co1": 0.061, "Co2": 0.073, "Ni": 0.065, "Pd": 0.025}}}, "ground_state": {"method": "r²SCAN", "program": "dft", "energy_above_hull_meV_per_atom": 66, "magnetic_order": "ferromagnetic"}, "notes_on_the_results": {"notes": ["Spin–orbit coupling is added to the collinear state by second variation. In r²SCAN the spin moments within atomic spheres are Co1 2.08, Co2 2.13, Ni 0.88, Pd 0.22 μB. The magnetic atoms are taken to be those of Co1, Co2 and Ni.", "The easiest direction is [0.05 0 1]. Spins along [1 0 0.08] cost 0.040 meV per magnetic atom more, and along b, the hardest, 0.078. The barrier between the first two is K = 0.377 MJ/m³, to within about 0.041 from the k-points and how they are summed.", "In meV per magnetic atom, the energy along [1 0 0.08] less that along [0.05 0 1] is made of +0.068 from spin–orbit coupling in second variation with smearing, −0.006 from removing the smearing and −0.022 from the dipolar fields between the atoms (without a sample's shape). Half the change in each element's spin–orbit energy is Co +0.026, Ni +0.025, Pd +0.016. That splits what two elements cause together equally between them, and would add up to the first part if second order were exact.", "Orbital moments are means over a site's atoms, projected on orthogonalised (Löwdin) atomic orbitals, in second variation, and positive where parallel to the atom's spin.", "The dipolar part is summed over the spin density of the run without spin–orbit coupling. It leaves out each atom's field on itself, taking an atom to be all the points that lie nearest to it. With touching spheres as the atoms, it would be −0.021 meV per magnetic atom, in place of −0.022.", "In its projected form, r²SCAN sees the spin density only along the direction that is being tested, so a tilt of the spins away from that direction has no exchange field. Symmetry lets the spins cant when they lie along some of these directions. The projected form leaves out the energy of that canting, which can exceed the whole anisotropy, and reverse its sign.", "The finest k-mesh has 3,840 points. The directions' energies are summed on it by tetrahedra, which have no smearing but converge more slowly with the k-mesh. The density, the spin and orbital moments and the elements' shares have a Gaussian smearing of 0.1 eV. The PAW data and the cutoff, of 561 eV, are the defaults of the DFT code.", "The remaining notes are on the crystal's structure and ground state.", "The crystal's relaxation moved far from the starting structure."]}, "run_times": {"this_property": ["r²SCAN single point (7 atoms, 480 k-points, spin-polarised): 29 s on 4 vCPUs (Intel Xeon).", "NumPy and SciPy, dipolar sum over the spin density: 2 s on 4 vCPUs (Intel Xeon).", "r²SCAN single point with force-theorem magnetic anisotropy, continued from the converged state (7 atoms, 480 k-points, 3,840-point k-mesh for the non-self-consistent bands, spin-polarised): 5.1 min on 4 vCPUs (Intel Xeon).", "Together these used 22 vCPU-minutes."]}}